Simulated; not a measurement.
{"property": "segregation of a dopant, solute or vacancy to a planar fault", "host": "Al", "host_structure": "fcc", "fault": "coherent twin boundary on (1 1 1)", "guest": "Bi on a site of Al", "series": ["Guests on sites of Al at the coherent twin boundary on (1 1 1) in fcc Al"], "definition": "A segregation energy is that of the cell with the guest at a site, less that with it at the reference, 9.2 Å from the fault's middle. A negative one means that the fault binds the guest.", "method": "r²SCAN in VASP 6.6.1, with plane waves and PAW, in a fixed periodic cell of 192 sites, in which the faults lie 18 Å apart and the guest 9.8 Å from its images. The learned potential PET-MAD, which knows no charge, relaxed 15 starts, with the guest or its neighbours pushed off each site. r²SCAN relaxed every atom, from each ideal site, with no shake to break a start's symmetry. It took the PAW files Al and Bi_d, and our own optimiser moved the atoms. Any Bader charges are critic2's, on VASP's grid, and any moments are within the PAW spheres. The plane waves had a cutoff of 350 eV, with Gaussian smearing of 0.2 eV, and energies are taken to zero width. It was relaxed on 4×4×1 k-points, and its energy is on 10×10×2. Each final structure was run with and without spin, on the coarser mesh, and the lower state kept. PBEsol and RPBE repeated the main sites as single points on r²SCAN's structures, at 350 and 350 eV. The structures were scaled by 1.007 for PBEsol and 1.018 for RPBE, which brings the pure host to that functional's own volume. There is no spin–orbit coupling, and no vibration or temperature. Neighbours are listed out to 3.44 Å, or to 1.22 times the nearest one's distance if that is more. The clean fault's and the perfect crystal's values are from smaller cells, with their own meshes and cutoffs.", "known_errors": "No segregation energy has been checked directly. The changes that they imply in an intrinsic fault's energy missed their check against four measured alloys of Cu and Ag, with 5 to 10% of solute: all fell, as measured, but the median error was 75% (8 mJ/m²), and the three of Cu fell too far. Wider or longer cells, or denser k-meshes, moved the energies of ten substitutional solutes in nonmagnetic elemental metals by 0.005 eV (5%) on average, and at most by 0.02. Larger cells weren't tried in compounds. A search with three times the starts and no symmetry changed one of 13 cases drawn at random, none of them an interstitial, by over 0.01 eV. That was Ni in TiN, by 0.06, which can leave its site in several directions. A metal's expansion is an estimate, corrected by the finer mesh's stress and a guessed stiffness, and can differ by 0.05 Å from its relaxed structure's. Any checks and tests that are quoted were made in another program, our DFT code, on like cells. On six nonmagnetic solutes in metals, the two programs' segregation energies differed on average by 0.005 eV (6%) in r²SCAN, and 0.006 (9%) in PBEsol and RPBE.", "segregation_energy_on_the_site_nearest_the_fault's_middle_eV": {"r2SCAN": -0.139, "PBEsol": -0.126, "RPBE": -0.126}, "agreement": "The methods agree on the sign. They span 0.013, or 10% of their mean size.", "sites": [{"height_ang": 0.0, "segregation_energy_eV": {"r2SCAN": -0.139, "PBEsol": -0.126, "RPBE": -0.126}, "r2SCAN": {"without_the_guest": {"stacking": "hexagonal", "neighbours_ang": "6 Al at 2.821, 6 Al at 2.838"}, "neighbours_ang": "6 Al at 2.937, 6 Al at 2.989", "move_off_the_site_ang": 0.0, "bader_charge_e": -1.1, "segregation_on_the_coarser_mesh_eV": -0.158}}, {"height_ang": -2.32, "segregation_energy_eV": {"r2SCAN": -0.019, "PBEsol": -0.03, "RPBE": -0.033}, "r2SCAN": {"without_the_guest": {"stacking": "cubic", "neighbours_ang": "9 Al at 2.820, 3 Al at 2.838"}, "neighbours_ang": "6 Al at 2.937, 3 Al at 2.955, 3 Al at 2.997", "move_off_the_site_ang": 0.03, "bader_charge_e": -1.1, "segregation_on_the_coarser_mesh_eV": -0.038}}, {"height_ang": -4.62, "segregation_energy_eV": {"r2SCAN": -0.012}, "r2SCAN": {"without_the_guest": {"stacking": "cubic", "neighbours_ang": "9 Al at 2.820, 3 Al at 2.824"}, "neighbours_ang": "6 Al at 2.936, 3 Al at 2.970, 3 Al at 2.981", "move_off_the_site_ang": 0.01, "bader_charge_e": -1.1, "segregation_on_the_coarser_mesh_eV": -0.026}}, {"height_ang": -6.93, "segregation_energy_eV": {"r2SCAN": -0.006}, "r2SCAN": {"without_the_guest": {"stacking": "cubic", "neighbours_ang": "12 Al at 2.822"}, "neighbours_ang": "6 Al at 2.936, 6 Al at 2.974", "move_off_the_site_ang": 0.0, "bader_charge_e": -1.1, "segregation_on_the_coarser_mesh_eV": -0.043}}, {"height_ang": -9.24, "role": "the reference", "stands_at_eV": 0.0, "r2SCAN": {"without_the_guest": {"stacking": "cubic", "neighbours_ang": "12 Al at 2.821"}, "neighbours_ang": "6 Al at 2.937, 6 Al at 2.973", "move_off_the_site_ang": 0.0, "bader_charge_e": -1.1}}], "change_in_the_fault's_energy_for_each_percent_of_those_sites_mJ_per_m2": {"about": "It's an estimate for dilute guests spread at random, with no segregation. One part sums the energies on the 5 atomic planes of Al nearest the fault, and is uncertain by about 0.7, from the reference alone. The other is from the clean fault's energies in our DFT code under biaxial strains of ±2%, as each per cent changes the lattice by +0.396%, taken as alike along all axes.", "r2SCAN": -4.4, "its_parts": {"from_the_sites": -4.7, "from_the_lattice": 0.3}}, "relaxation_volume_at_the_reference_from_the_cell's_pressure_r2SCAN_ang3": 18.9, "clean_fault_r2SCAN": {"energy_mJ_per_m2": 64.7, "expansion_along_the_normal_ang": 0.02, "volume_for_each_site_ang3": 15.91}, "perfect_crystal_r2SCAN": {"space_group": "Fm-3m (225)", "unstrained_cell_to_which_the_indices_refer": {"a_ang": 3.989, "b_ang": 3.989, "c_ang": 3.989, "alpha": 90.0, "beta": 90.0, "gamma": 90.0}, "bulk_modulus_at_fixed_shape_and_sites_GPa": 93}, "structures_r2SCAN": {"about": "The atoms are those nearest the guest, in Å from it, with z along the fault's normal.", "cell_ang": [[8.462, -4.885, 0.0], [0.0, 9.771, 0.0], [0.0, 0.0, 36.941]], "at_a_height_of_0.0_ang": ["Bi 0.000 0.000 0.000", "Al 1.487 2.532 0.000", "Al 2.937 0.022 0.000", "Al -1.449 -2.554 0.000", "Al 1.449 -2.554 0.000", "Al -2.937 0.022 0.000", "Al -1.487 2.532 0.000", "Al -1.474 0.851 -2.457", "Al -1.474 0.851 2.457", "Al 0.000 -1.702 -2.457", "Al 0.000 -1.702 2.457", "Al 1.474 0.851 -2.457", "Al 1.474 0.851 2.457", "Al -2.798 -1.616 -2.337", "Al -2.798 -1.616 2.337", "Al 2.798 -1.616 -2.337", "Al 2.798 -1.616 2.337", "Al 0.000 3.231 -2.337", "Al 0.000 3.231 2.337", "Al -4.215 -2.434 0.000", "Al 0.000 4.868 0.000", "Al 4.215 -2.434 0.000", "Al -2.848 3.268 -2.359", "Al -2.848 3.268 2.359", "Al 1.406 -4.100 -2.359", "Al 1.406 -4.100 2.359", "Al -1.413 -0.816 -4.691", "Al -1.413 -0.816 4.691", "Al 0.000 1.632 -4.691", "Al 0.000 1.632 4.691"], "at_the_reference": ["Bi 0.000 0.000 0.000", "Al 1.468 2.543 0.000", "Al 2.937 0.000 0.000", "Al -1.468 -2.543 0.000", "Al 1.468 -2.543 0.000", "Al -2.937 0.000 0.000", "Al -1.468 2.543 0.000", "Al 1.473 0.850 -2.438", "Al -1.473 -0.850 2.438", "Al 1.473 -0.850 2.438", "Al 0.000 -1.701 -2.438", "Al 0.000 1.701 2.438", "Al -1.473 0.850 -2.438", "Al 2.802 1.618 2.320", "Al -2.802 -1.618 -2.320", "Al 0.000 -3.235 2.320", "Al 2.802 -1.618 -2.320", "Al -2.802 1.618 2.320", "Al 0.000 3.235 -2.320", "Al 0.000 -4.885 0.000", "Al -4.231 2.443 0.000", "Al 2.844 -3.267 2.337", "Al 1.408 -4.096 -2.337", "Al -1.408 4.096 2.337", "Al -2.844 3.267 -2.337", "Al 1.413 0.816 4.675", "Al -1.413 -0.816 -4.675", "Al 0.000 -1.631 4.675", "Al 1.413 -0.816 -4.675", "Al -1.413 0.816 4.675"]}, "run_times": ["r²SCAN relaxation of the perfect crystal, in VASP (1 atoms): 258 s on 16 vCPUs (AMD EPYC).", "r²SCAN relaxation of a fault, with single points of it and of the perfect crystal, in VASP (16 atoms): 1,008 s on 32 vCPUs (AMD EPYC).", "a search of a guest's sites and forms on the learned potential PET-MAD (192 atoms): 56 s on 16 vCPUs (AMD EPYC).", "r²SCAN runs of the wide cell without a guest, in VASP, 2 runs (192 atoms): 2,460 to 6,340 s each on 32 vCPUs (AMD EPYC).", "r²SCAN relaxation and single point of a guest at one site, in VASP, 5 runs (192 atoms): 4,555 to 9,755 s each on 32 vCPUs (AMD EPYC).", "PBEsol search for the perfect crystal's volume, in VASP (1 atoms): 50 s on 16 vCPUs (AMD EPYC).", "PBEsol single points on r²SCAN's structures, in VASP, 3 runs (192 atoms): 1,892 to 7,563 s each on 32 vCPUs (AMD EPYC).", "RPBE search for the perfect crystal's volume, in VASP (1 atoms): 55 s on 16 vCPUs (AMD EPYC).", "RPBE single points on r²SCAN's structures, in VASP, 3 runs (192 atoms): 2,526 to 4,665 s each on 32 vCPUs (AMD EPYC)."]}